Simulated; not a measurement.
{"material": "amorphous Zr₇₄B₁₇Si₉", "nominal_atomic_percent": {"B": 17.0, "Si": 9.0, "Zr": 74.0}, "how_its_cells_were_made": "The learned potential PET-MAD-S 1.6 cooled 6 melts of about 100 atoms (starting temperature 3800 to 4200 K) at 110 to 120 K/ps, with its pressure corrected to DFT's, to 45% of their starting temperature, and then to 300 K in a few ps. VASP, in r²SCAN at one k-point, without spin, then relaxed each glass's atoms and volume at 0 K. So fast a quench leaves more disorder than a real glass has, and the composition may really crystallise or unmix.", "cell": "Number 4 of 6. One cell's values scatter about the glass's.", "atoms_in_the_cell": {"B": 18, "Si": 9, "Zr": 76}, "structure": {"method": "A learned potential's quench, relaxed in r²SCAN by VASP.", "cubic_cell_side_angstrom": 12.638, "positions_angstrom": {"B": [[11.5, 2.29, 8.53], [5.76, 10.74, 9.79], [10.99, 7.56, 2.5], [6.44, 6.55, 6.98], [9.48, 2.68, 5.59], [8.75, 9.8, 4.71], [10.96, 4.04, 3.06], [8.49, 9.13, 8.4], [7.4, 0.04, 3.88], [2.51, 3.85, 8.68], [10.97, 3.44, 4.69], [4.55, 7.94, 0.81], [12.0, 9.86, 7.99], [4.97, 9.71, 5.35], [2.43, 8.78, 7.79], [9.41, 6.45, 5.89], [10.76, 6.8, 6.77], [7.73, 6.3, 5.92]], "Si": [[3.54, 7.67, 9.22], [7.14, 4.96, 9.85], [6.63, 1.17, 7.36], [11.16, 12.54, 3.77], [5.75, 1.86, 12.29], [3.53, 4.87, 6.14], [8.91, 0.46, 10.32], [1.6, 0.53, 1.12], [2.03, 4.05, 2.6]], "Zr": [[3.91, 3.0, 4.23], [10.79, 9.81, 3.51], [0.99, 8.6, 9.89], [4.52, 10.18, 7.78], [9.51, 1.95, 3.16], [2.65, 10.22, 5.36], [11.59, 1.32, 10.78], [4.31, 8.46, 3.25], [0.39, 8.21, 6.58], [8.79, 11.65, 2.09], [6.16, 9.62, 0.72], [10.91, 11.85, 8.61], [10.73, 4.32, 7.07], [11.48, 6.09, 4.52], [2.36, 0.5, 6.26], [5.24, 6.77, 11.41], [1.44, 1.56, 8.83], [7.06, 8.86, 6.26], [6.83, 4.32, 12.4], [7.49, 4.04, 7.18], [6.42, 3.69, 2.35], [1.46, 11.06, 8.44], [6.71, 10.36, 3.59], [7.57, 11.41, 8.44], [6.59, 12.01, 11.64], [2.21, 6.14, 4.29], [6.71, 2.19, 9.82], [3.35, 0.52, 11.58], [11.68, 1.47, 6.14], [3.49, 10.98, 1.29], [12.08, 8.98, 0.61], [9.27, 1.64, 7.88], [10.55, 8.99, 9.87], [9.23, 8.59, 0.92], [0.76, 11.21, 2.72], [8.58, 7.64, 3.77], [6.16, 8.29, 9.01], [3.93, 9.83, 11.05], [12.42, 11.15, 5.82], [11.66, 6.0, 11.75], [8.77, 4.65, 4.33], [10.11, 9.09, 6.62], [9.64, 5.65, 1.57], [4.85, 5.32, 8.54], [9.01, 12.06, 5.53], [4.43, 0.02, 8.84], [1.81, 6.04, 7.89], [5.39, 12.19, 5.57], [4.28, 2.61, 7.4], [0.76, 8.38, 3.37], [10.95, 3.36, 0.57], [2.15, 5.91, 11.09], [0.23, 3.95, 9.72], [6.63, 6.78, 1.62], [6.01, 0.5, 2.04], [1.18, 2.96, 12.54], [7.0, 2.16, 4.88], [0.91, 11.33, 11.68], [11.46, 0.44, 1.07], [9.6, 3.81, 10.13], [8.52, 1.57, 0.14], [11.68, 6.57, 8.93], [5.74, 5.6, 4.71], [10.23, 11.2, 11.87], [3.82, 3.35, 10.68], [0.19, 2.22, 3.21], [1.12, 3.56, 6.11], [0.17, 5.76, 1.79], [3.2, 0.27, 3.47], [3.66, 2.45, 1.24], [8.65, 6.72, 8.23], [4.11, 7.59, 6.41], [2.22, 8.23, 0.58], [8.58, 6.68, 11.37], [7.89, 9.53, 10.86], [3.84, 5.63, 1.41]]}}, "density": {"method": "The volume that VASP's r²SCAN gave after the learned potential's quench.", "known_error": "Against 31 measured amorphous metals it was 3% high on average, and its root-mean-square error in a change was 9%.", "g_per_cm3": 6.07}, "resistivity": {"method": "Calculated by the Kubo–Greenwood formula, in r²SCAN without spin, by our plane-wave PAW DFT code, at 500 eV on a shifted 3×3×3 mesh. The formula's delta function is broadened to a half-width of 0.1 eV at 1/e of its height. The conductivity is averaged over the axes. The structure is VASP's relaxed one, with no thermal motion, so the temperature enters only by the Fermi function. Spin–orbit coupling, localisation beyond the cell, and a real sample's impurities, voids and surfaces are left out.", "known_error": "It narrowly missed our bar on 93 measured amorphous metals with under 40% of Mn, Fe and Co. It was about 10% low on average, and the root-mean-square error of the logarithm was 26% (32% among films), against 53% for one constant. By a split made afterwards, the 71 that are based on transition metals give 21% against 28%, with 83% of clearly different pairs in the right order, where our bar is 85%. All ten that measure over 300 µΩ cm came out at 0.4 to 0.7 of that. Only one of the 93 held nitrogen, and none was a boride or phosphide of an early transition metal.", "cautions": ["Some of these results are doubtful; see the notes after them."], "at_300_k_microohm_cm": 194.0, "at_other_broadenings_microohm_cm": {"0.05 eV": 210.0, "0.2 eV": 189.0, "0.4 eV": 184.0}, "notes_on_the_results": {"cautions": ["In this cell, the program found no broadening at which the conductivity is level at 300 K.", "Among the checked alloys that were calculated at 100 to 200 µΩ cm, one constant did as well as this method (22%), so a small difference from another such alloy may not be real."]}}, "density_of_states": {"method": "Our sums over the same levels, in r²SCAN without spin, by our plane-wave PAW DFT code, each broadened by exp(−x²/s²) with s = 0.15 eV, and counting both spins.", "known_error": "It wasn't checked against measurements. A measured Sommerfeld coefficient is larger than the bare one, by the electrons' coupling to vibrations and spins.", "at_the_fermi_level_per_ev_and_atom": 0.81}, "run_times": ["r²SCAN ground state and Kubo–Greenwood sums in our DFT code (103 atoms): 248 s on 16 vCPUs (AMD EPYC)."]}